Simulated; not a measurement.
{"material": "amorphous Al₂Hf₂O₇ on AlGaAs₂", "family": "amorphous insulators on silicon, germanium and other cubic channels", "design": {"channel": "AlGaAs2", "host": "Hf", "guest": "Al", "share": 0.5, "nitrogen": 0}, "what": "one periodic stack of amorphous Al₂Hf₂O₇ and AlGaAs₂(001), with two interfaces", "formula": "Al50Ga24Hf26As40O103", "method": "A stack is periodic, with two abrupt interfaces on AlGaAs₂(001), and has no native oxide, interlayer, hydrogen or fixed charge. Both of the channel's faces end in Al and Ga. The insulator has just enough extra anions to take the electrons of the faces' cut bonds. The channel is an unstrained, ordered cell of eight atoms, and not a random alloy. The insulator was melted and quenched between the faces by the learned potential PET-MAD, with every mass set to 25 u, under restraints that keep the channel whole, its back bonds free of anions, the anions apart and the film unpolarised. Then r²SCAN relaxed it for up to about eight steps at one k-point, with the channel's inner planes held, and lined up the two sides by the potentials at their atoms. The insulator's edges are medians over 6 cells of the glass alone, which PET-MAD quenched and r²SCAN relaxed. They are from PBE0 with 1/ε∞ of exact exchange, in one snapshot of PET-MAD's zero-point and 300 K vibrations. The channel's edges are HSE06's at r²SCAN's lattice, with the valence edge raised as spin–orbit coupling raises r²SCAN's. The code is our DFT code, but for the channel's lattice and spin–orbit shift and the glass's ε∞, which are VASP's.", "check_against_measurements": {"summary": "This method failed its check, against internal photoemission from one group on 12 channels and photoemission from seven groups on silicon. Between channels, a change in the insulator's conduction edge over the channel's valence edge was 0.68 eV off (root mean square), where 0.5 was allowed and predicting no change gives 0.70. A change of insulator was 0.69 eV off for electrons, against 0.64, and 0.87 for holes, against 0.92. Without silica, both were about twice as far off as predicting no change. Against internal photoemission, the conduction edges of insulators other than silica lay 0.5 eV too low on silicon, on average, and 0.5 eV too high on germanium. Barriers for holes were 0.7 eV too high on average, and Al₂O₃'s and HfO₂'s on silicon 0.9 to 2.3 eV too high. Nine of the alloy channels weren't compared, SiGe among them. The channel's gap, which the barrier for electrons subtracts, is unchecked, as are the density, the permittivity and the bonds.", "properties": {}}, "caveats": ["The potential feels no long-range field, and it sets where the ions near the interface end up, and so the interface's dipole. Melting eight pairs again in r²SCAN moved their mean barriers by up to 0.7 eV, and the standard errors leave that out.", "A stack has a gap if r²SCAN gives it over 0.3 eV at its one k-point. The others are averaged in, and the mean is unsound if they are the majority.", "By our own rule, a cell is partly crystallised if its cations' strongest Bragg peak is over half a perfect crystal's. Glassy ones have 0.15 to 0.4 of it, and some lie between.", "The hybrid's gaps of these glasses can miss those of real films by about 2 eV either way. Silica's is 9.9 eV against a measured 8.9 (Afanas'ev and Stesmans, 2000)."], "this_stack": {"electron_barrier_ev": 1.453, "hole_barrier_ev": 3.454, "r2scan_gap_at_one_k_point_ev": 1.776}, "mean_of_all_stacks": {"electron_barrier_ev": 1.579, "hole_barrier_ev": 3.327, "percent_with_a_gap": 100.0}, "partly_crystallised": false, "strongest_bragg_peak_of_the_cations": 0.234, "mean_atom_of_the_channel_faces": {"bonds_to_insulator_anions": 2.125, "bonds_to_insulator_cations": 0.312, "bonds_along_the_face": 0.0, "share_with_under_four_bonds": 0.125}, "largest_force_left_ev_angstrom": 0.094, "quench_ps": 13.8, "structure_from_learned_potential": {"lattice_angstrom": [[11.347, 0.0, 0.0], [0.0, 11.347, 0.0], [0.0, 0.0, 31.037]], "sites_fractional": [["Al", 0.9867, 0.9746, 0.4524], ["Ga", 0.2965, 0.2851, 0.4592], ["Al", 0.9911, 0.5028, 0.464], ["Ga", 0.2289, 0.7142, 0.4463], ["Al", 0.5003, 0.0102, 0.4732], ["Ga", 0.7678, 0.2712, 0.4508], ["Al", 0.5321, 0.4823, 0.4614], ["Ga", 0.7701, 0.7823, 0.4655], ["As", 0.1329, 0.3803, 0.4167], ["As", 0.3807, 0.1205, 0.4173], ["As", 0.1254, 0.8686, 0.4076], ["As", 0.3939, 0.6124, 0.414], ["As", 0.6281, 0.3725, 0.4048], ["As", 0.8799, 0.1225, 0.4114], ["As", 0.6238, 0.8885, 0.4203], ["As", 0.8732, 0.6367, 0.416], ["Al", 0.0094, 0.2546, 0.3681], ["Ga", 0.2531, 0.0036, 0.3666], ["Al", 0.9943, 0.7465, 0.365], ["Ga", 0.2534, 0.4981, 0.3673], ["Al", 0.4972, 0.2448, 0.3657], ["Ga", 0.7471, 0.0007, 0.3674], ["Al", 0.5053, 0.7538, 0.3693], ["Ga", 0.7557, 0.5087, 0.3664], ["As", 0.1246, 0.125, 0.3199], ["As", 0.3754, 0.375, 0.3199], ["As", 0.1246, 0.625, 0.3199], ["As", 0.3754, 0.875, 0.3199], ["As", 0.6246, 0.125, 0.3199], ["As", 0.8754, 0.375, 0.3199], ["As", 0.6246, 0.625, 0.3199], ["As", 0.8754, 0.875, 0.3199], ["Al", 0.0, 0.0, 0.2742], ["Ga", 0.25, 0.25, 0.2742], ["Al", 0.0, 0.5, 0.2742], ["Ga", 0.25, 0.75, 0.2742], ["Al", 0.5, 0.0, 0.2742], ["Ga", 0.75, 0.25, 0.2742], ["Al", 0.5, 0.5, 0.2742], ["Ga", 0.75, 0.75, 0.2742], ["As", 0.1246, 0.375, 0.2285], ["As", 0.3754, 0.125, 0.2285], ["As", 0.1246, 0.875, 0.2285], ["As", 0.3754, 0.625, 0.2285], ["As", 0.6246, 0.375, 0.2285], ["As", 0.8754, 0.125, 0.2285], ["As", 0.6246, 0.875, 0.2285], ["As", 0.8754, 0.625, 0.2285], ["Al", 0.0, 0.25, 0.1828], ["Ga", 0.25, 0.0, 0.1828], ["Al", 0.0, 0.75, 0.1828], ["Ga", 0.25, 0.5, 0.1828], ["Al", 0.5, 0.25, 0.1828], ["Ga", 0.75, 0.0, 0.1828], ["Al", 0.5, 0.75, 0.1828], ["Ga", 0.75, 0.5, 0.1828], ["As", 0.1246, 0.125, 0.1371], ["As", 0.3754, 0.375, 0.1371], ["As", 0.1246, 0.625, 0.1371], ["As", 0.3754, 0.875, 0.1371], ["As", 0.6246, 0.125, 0.1371], ["As", 0.8754, 0.375, 0.1371], ["As", 0.6246, 0.625, 0.1371], ["As", 0.8754, 0.875, 0.1371], ["Al", 0.9984, 0.0032, 0.0914], ["Ga", 0.2457, 0.2556, 0.0923], ["Al", 0.0016, 0.5025, 0.0915], ["Ga", 0.2512, 0.7428, 0.09], ["Al", 0.5068, 0.9989, 0.0913], ["Ga", 0.746, 0.2529, 0.0906], ["Al", 0.5017, 0.504, 0.0902], ["Ga", 0.7495, 0.748, 0.0931], ["As", 0.1168, 0.3679, 0.046], ["As", 0.3842, 0.1375, 0.0487], ["As", 0.1111, 0.8638, 0.046], ["As", 0.3784, 0.6274, 0.0394], ["As", 0.6175, 0.3756, 0.0448], ["As", 0.8829, 0.1337, 0.044], ["As", 0.6232, 0.8662, 0.0439], ["As", 0.8945, 0.6536, 0.049], ["Al", 0.9619, 0.2811, 0.9878], ["Ga", 0.273, 0.9768, 0.0221], ["Al", 0.0157, 0.7815, 0.9772], ["Ga", 0.2532, 0.4814, 0.0007], ["Al", 0.4391, 0.2372, 0.98], ["Ga", 0.7813, 0.9734, 0.0076], ["Al", 0.4689, 0.7869, 0.9927], ["Ga", 0.7833, 0.4921, 0.0258], ["Hf", 0.8407, 0.0323, 0.6879], ["Hf", 0.8562, 0.2711, 0.7735], ["Al", 0.4532, 0.7612, 0.6367], ["O", 0.8636, 0.0028, 0.884], ["Hf", 0.7701, 0.7597, 0.7896], ["Hf", 0.6359, 0.2234, 0.8301], ["O", 0.3047, 0.6674, 0.7496], ["O", 0.7137, 0.3015, 0.5097], ["O", 0.5329, 0.1224, 0.511], ["O", 0.6549, 0.0559, 0.6976], ["O", 0.2905, 0.0187, 0.5668], ["Al", 0.1598, 0.665, 0.913], ["Al", 0.1095, 0.9741, 0.6866], ["O", 0.6411, 0.8615, 0.7576], ["Al", 0.4293, 0.1018, 0.8899], ["Hf", 0.6104, 0.1993, 0.6576], ["O", 0.9739, 0.4053, 0.6414], ["O", 0.9208, 0.6747, 0.633], ["O", 0.3608, 0.544, 0.8135], ["O", 0.8762, 0.2194, 0.9452], ["Al", 0.3857, 0.789, 0.5368], ["O", 0.8691, 0.6722, 0.8362], ["O", 0.2173, 0.0, 0.884], ["Al", 0.2512, 0.6551, 0.6958], ["O", 0.1125, 0.7798, 0.8001], ["Al", 0.0047, 0.498, 0.9523], ["O", 0.4963, 0.626, 0.6168], ["O", 0.6737, 0.3384, 0.6872], ["O", 0.3569, 0.8953, 0.98], ["O", 0.4726, 0.6616, 0.5364], ["O", 0.7864, 0.1321, 0.8114], ["O", 0.3028, 0.4967, 0.5358], ["O", 0.2386, 0.2749, 0.6507], ["Hf", 0.2472, 0.351, 0.5697], ["O", 0.3106, 0.7614, 0.6613], ["Al", 0.4102, 0.5507, 0.5764], ["Hf", 0.3409, 0.3626, 0.8326], ["Al", 0.0178, 0.6589, 0.8159], ["O", 0.0969, 0.2067, 0.881], ["Hf", 0.0605, 0.2583, 0.651], ["O", 0.7776, 0.7604, 0.9095], ["O", 0.0366, 0.0315, 0.8162], ["O", 0.332, 0.9044, 0.8044], ["Hf", 0.2373, 0.8832, 0.6093], ["O", 0.2646, 0.7578, 0.5017], ["Al", 0.3414, 0.1442, 0.6649], ["Hf", 0.1528, 0.1037, 0.5439], ["Hf", 0.7063, 0.1703, 0.9309], ["O", 0.3624, 0.1479, 0.9409], ["Al", 0.9894, 0.8003, 0.6005], ["O", 0.334, 0.2084, 0.8657], ["O", 0.9097, 0.6884, 0.7506], ["O", 0.7182, 0.6118, 0.6896], ["O", 0.4661, 0.0796, 0.6375], ["O", 0.2291, 0.1427, 0.7951], ["O", 0.0942, 0.3128, 0.7221], ["O", 0.8793, 0.1471, 0.7312], ["O", 0.9024, 0.4284, 0.9908], ["O", 0.9416, 0.5097, 0.5201], ["Hf", 0.1696, 0.6202, 0.5348], ["O", 0.2199, 0.2448, 0.5124], ["Al", 0.7243, 0.8463, 0.5668], ["Al", 0.8215, 0.9071, 0.9234], ["O", 0.6531, 0.9809, 0.5742], ["Al", 0.0442, 0.9128, 0.7755], ["O", 0.5891, 0.2323, 0.9694], ["Hf", 0.2296, 0.2795, 0.9191], ["Hf", 0.6841, 0.4753, 0.727], ["O", 0.5353, 0.4534, 0.5646], ["O", 0.5024, 0.7555, 0.9398], ["O", 0.3321, 0.3541, 0.9718], ["O", 0.0549, 0.6485, 0.8728], ["Al", 0.3579, 0.5117, 0.7529], ["O", 0.8898, 0.8911, 0.4863], ["O", 0.7866, 0.1273, 0.6369], ["O", 0.1117, 0.4715, 0.5749], ["Al", 0.3044, 0.019, 0.7591], ["O", 0.8683, 0.4326, 0.7383], ["Al", 0.6953, 0.7385, 0.6598], ["O", 0.3053, 0.5025, 0.6974], ["O", 0.9192, 0.4799, 0.9024], ["O", 0.9595, 0.6542, 0.9494], ["O", 0.6211, 0.5884, 0.8738], ["O", 0.3959, 0.2348, 0.5691], ["Al", 0.5718, 0.9295, 0.7122], ["Hf", 0.9497, 0.7474, 0.6926], ["O", 0.979, 0.9144, 0.7179], ["O", 0.3014, 0.145, 0.7206], ["O", 0.5118, 0.4947, 0.7501], ["O", 0.1067, 0.2235, 0.5875], ["O", 0.871, 0.8756, 0.5772], ["O", 0.4528, 0.9175, 0.5151], ["Hf", 0.5202, 0.9195, 0.8052], ["O", 0.0529, 0.0349, 0.4986], ["Al", 0.8981, 0.6435, 0.8929], ["Al", 0.216, 0.2438, 0.7505], ["O", 0.1719, 0.9545, 0.7402], ["O", 0.5313, 0.0923, 0.8104], ["Hf", 0.3034, 0.8799, 0.9139], ["O", 0.4815, 0.7325, 0.8265], ["Al", 0.941, 0.965, 0.5364], ["O", 0.2779, 0.7275, 0.8803], ["O", 0.8696, 0.395, 0.4615], ["O", 0.7771, 0.4981, 0.5695], ["Hf", 0.6345, 0.608, 0.5579], ["Hf", 0.2939, 0.7342, 0.8114], ["O", 0.8728, 0.0973, 0.5494], ["Al", 0.3485, 0.3889, 0.6622], ["O", 0.2525, 0.4172, 0.8831], ["O", 0.6553, 0.5274, 0.4949], ["O", 0.1456, 0.7985, 0.9437], ["O", 0.6875, 0.5999, 0.7824], ["O", 0.2908, 0.3696, 0.7694], ["O", 0.4501, 0.9457, 0.8833], ["O", 0.573, 0.1556, 0.8881], ["O", 0.0145, 0.0909, 0.6661], ["O", 0.1164, 0.6059, 0.4726], ["O", 0.0779, 0.8424, 0.6489], ["Hf", 0.0319, 0.4846, 0.7326], ["Hf", 0.9475, 0.5295, 0.5905], ["O", 0.4437, 0.3621, 0.4829], ["O", 0.4488, 0.277, 0.6726], ["Hf", 0.6045, 0.7519, 0.8877], ["O", 0.1607, 0.551, 0.9541], ["O", 0.4252, 0.8667, 0.5947], ["O", 0.4457, 0.964, 0.7415], ["O", 0.2686, 0.7222, 0.5777], ["O", 0.096, 0.6279, 0.6981], ["O", 0.3363, 0.4543, 0.6129], ["O", 0.7152, 0.9986, 0.9513], ["O", 0.9573, 0.3123, 0.8223], ["O", 0.5145, 0.374, 0.8362], ["O", 0.6896, 0.7347, 0.6032], ["O", 0.0817, 0.9302, 0.5726], ["O", 0.887, 0.8942, 0.7939], ["O", 0.9028, 0.8885, 0.9726], ["O", 0.71, 0.7534, 0.5215], ["O", 0.8003, 0.8482, 0.6761], ["Al", 0.881, 0.0164, 0.8293], ["Al", 0.7511, 0.1077, 0.5814], ["Hf", 0.543, 0.2957, 0.5356], ["O", 0.7592, 0.2751, 0.8784], ["Hf", 0.9362, 0.3078, 0.8859], ["Hf", 0.4752, 0.0467, 0.5713], ["O", 0.0296, 0.6865, 0.5657], ["O", 0.5608, 0.8161, 0.6728], ["O", 0.0662, 0.3389, 0.9465], ["O", 0.6229, 0.2023, 0.5886], ["Al", 0.7938, 0.4443, 0.511], ["O", 0.2389, 0.0151, 0.6549], ["Al", 0.1548, 0.0975, 0.8448], ["O", 0.6699, 0.854, 0.8385], ["O", 0.6936, 0.3347, 0.7815], ["O", 0.0768, 0.5356, 0.7885], ["Hf", 0.548, 0.5528, 0.8172]]}, "structure_after_r2scan": {"lattice_angstrom": [[11.347, 0.0, 0.0], [0.0, 11.347, 0.0], [0.0, 0.0, 31.037]], "sites_fractional": [["Al", 0.9787, 0.9689, 0.4498], ["Ga", 0.2922, 0.2802, 0.4584], ["Al", 0.9849, 0.4963, 0.4618], ["Ga", 0.2194, 0.7105, 0.4452], ["Al", 0.4944, 0.0023, 0.4706], ["Ga", 0.7615, 0.2667, 0.4487], ["Al", 0.5236, 0.4795, 0.4601], ["Ga", 0.7629, 0.7751, 0.4635], ["As", 0.1311, 0.3752, 0.416], ["As", 0.3763, 0.1166, 0.4163], ["As", 0.1222, 0.8669, 0.4065], ["As", 0.3879, 0.612, 0.414], ["As", 0.6224, 0.3705, 0.4036], ["As", 0.8755, 0.1202, 0.4101], ["As", 0.6203, 0.8842, 0.4187], ["As", 0.8681, 0.6337, 0.415], ["Al", 0.0068, 0.2521, 0.3674], ["Ga", 0.2507, 0.0014, 0.3658], ["Al", 0.9915, 0.7441, 0.3645], ["Ga", 0.2511, 0.4964, 0.3669], ["Al", 0.4933, 0.2414, 0.3651], ["Ga", 0.7442, 0.9976, 0.3664], ["Al", 0.5019, 0.7512, 0.3687], ["Ga", 0.7525, 0.5052, 0.366], ["As", 0.1246, 0.125, 0.3199], ["As", 0.3754, 0.375, 0.3199], ["As", 0.1246, 0.625, 0.3199], ["As", 0.3754, 0.875, 0.3199], ["As", 0.6246, 0.125, 0.3199], ["As", 0.8754, 0.375, 0.3199], ["As", 0.6246, 0.625, 0.3199], ["As", 0.8754, 0.875, 0.3199], ["Al", 0.0, 0.0, 0.2742], ["Ga", 0.25, 0.25, 0.2742], ["Al", 0.0, 0.5, 0.2742], ["Ga", 0.25, 0.75, 0.2742], ["Al", 0.5, 0.0, 0.2742], ["Ga", 0.75, 0.25, 0.2742], ["Al", 0.5, 0.5, 0.2742], ["Ga", 0.75, 0.75, 0.2742], ["As", 0.1246, 0.375, 0.2285], ["As", 0.3754, 0.125, 0.2285], ["As", 0.1246, 0.875, 0.2285], ["As", 0.3754, 0.625, 0.2285], ["As", 0.6246, 0.375, 0.2285], ["As", 0.8754, 0.125, 0.2285], ["As", 0.6246, 0.875, 0.2285], ["As", 0.8754, 0.625, 0.2285], ["Al", 0.0, 0.25, 0.1828], ["Ga", 0.25, 0.0, 0.1828], ["Al", 0.0, 0.75, 0.1828], ["Ga", 0.25, 0.5, 0.1828], ["Al", 0.5, 0.25, 0.1828], ["Ga", 0.75, 0.0, 0.1828], ["Al", 0.5, 0.75, 0.1828], ["Ga", 0.75, 0.5, 0.1828], ["As", 0.1246, 0.125, 0.1371], ["As", 0.3754, 0.375, 0.1371], ["As", 0.1246, 0.625, 0.1371], ["As", 0.3754, 0.875, 0.1371], ["As", 0.6246, 0.125, 0.1371], ["As", 0.8754, 0.375, 0.1371], ["As", 0.6246, 0.625, 0.1371], ["As", 0.8754, 0.875, 0.1371], ["Al", 0.9985, 0.0021, 0.0907], ["Ga", 0.2451, 0.2549, 0.0921], ["Al", 0.0018, 0.5014, 0.0907], ["Ga", 0.2505, 0.743, 0.0894], ["Al", 0.5067, 0.9977, 0.0905], ["Ga", 0.7455, 0.2531, 0.0904], ["Al", 0.5029, 0.5013, 0.0895], ["Ga", 0.7501, 0.7476, 0.0924], ["As", 0.1122, 0.3622, 0.0445], ["As", 0.3835, 0.1374, 0.0479], ["As", 0.1091, 0.8625, 0.0442], ["As", 0.3734, 0.6214, 0.0379], ["As", 0.6172, 0.3719, 0.0433], ["As", 0.879, 0.1296, 0.0425], ["As", 0.6189, 0.8615, 0.042], ["As", 0.8948, 0.6518, 0.0466], ["Al", 0.9522, 0.2747, 0.9856], ["Ga", 0.2694, 0.9787, 0.0209], ["Al", 0.0102, 0.7742, 0.976], ["Ga", 0.2465, 0.4743, 0.9982], ["Al", 0.4268, 0.2277, 0.9769], ["Ga", 0.7771, 0.9689, 0.0057], ["Al", 0.4613, 0.7805, 0.9917], ["Ga", 0.7804, 0.4904, 0.0243], ["Hf", 0.8301, 0.0212, 0.6857], ["Hf", 0.8431, 0.259, 0.7721], ["Al", 0.4397, 0.7515, 0.6337], ["O", 0.8575, 0.9874, 0.881], ["Hf", 0.7593, 0.7491, 0.7865], ["Hf", 0.6234, 0.2113, 0.8286], ["O", 0.2929, 0.6554, 0.7473], ["O", 0.7073, 0.2959, 0.5075], ["O", 0.5256, 0.1142, 0.5087], ["O", 0.6448, 0.0443, 0.6947], ["O", 0.2784, 0.0097, 0.5635], ["Al", 0.1499, 0.6565, 0.9107], ["Al", 0.0997, 0.9643, 0.6835], ["O", 0.6298, 0.8494, 0.7539], ["Al", 0.4129, 0.0839, 0.886], ["Hf", 0.6002, 0.1879, 0.655], ["O", 0.9622, 0.3945, 0.6393], ["O", 0.9095, 0.665, 0.6306], ["O", 0.3495, 0.534, 0.8113], ["O", 0.8636, 0.2127, 0.9436], ["Al", 0.3774, 0.7804, 0.5339], ["O", 0.8593, 0.6638, 0.8338], ["O", 0.2314, 0.9918, 0.881], ["Al", 0.2406, 0.6433, 0.6934], ["O", 0.1014, 0.7678, 0.7966], ["Al", 0.9966, 0.4901, 0.9497], ["O", 0.4871, 0.6193, 0.6125], ["O", 0.6611, 0.3278, 0.6845], ["O", 0.3515, 0.8912, 0.9795], ["O", 0.4625, 0.6515, 0.532], ["O", 0.7745, 0.1185, 0.8097], ["O", 0.2922, 0.4846, 0.5331], ["O", 0.2289, 0.2668, 0.6464], ["Hf", 0.2373, 0.3412, 0.5686], ["O", 0.2983, 0.7502, 0.6587], ["Al", 0.3995, 0.5425, 0.5729], ["Hf", 0.3317, 0.3541, 0.8309], ["Al", 0.0077, 0.6483, 0.8137], ["O", 0.0873, 0.1908, 0.8792], ["Hf", 0.0496, 0.2488, 0.6491], ["O", 0.7649, 0.7527, 0.9077], ["O", 0.031, 0.0157, 0.8151], ["O", 0.3209, 0.8935, 0.8002], ["Hf", 0.2249, 0.8731, 0.6055], ["O", 0.2517, 0.7535, 0.5008], ["Al", 0.3305, 0.1342, 0.6619], ["Hf", 0.1408, 0.0968, 0.5414], ["Hf", 0.6921, 0.163, 0.9292], ["O", 0.3522, 0.1369, 0.9381], ["Al", 0.9773, 0.79, 0.5977], ["O", 0.324, 0.199, 0.8624], ["O", 0.8973, 0.6738, 0.7467], ["O", 0.7001, 0.5989, 0.6866], ["O", 0.4555, 0.0696, 0.6346], ["O", 0.2187, 0.1299, 0.792], ["O", 0.0846, 0.3052, 0.719], ["O", 0.8674, 0.1359, 0.7292], ["O", 0.8973, 0.4233, 0.9889], ["O", 0.938, 0.4976, 0.5184], ["Hf", 0.1601, 0.61, 0.5331], ["O", 0.2119, 0.236, 0.5106], ["Al", 0.7129, 0.8388, 0.5645], ["Al", 0.8138, 0.8986, 0.922], ["O", 0.6425, 0.9736, 0.5719], ["Al", 0.0356, 0.9014, 0.7728], ["O", 0.5765, 0.228, 0.9668], ["Hf", 0.2199, 0.2681, 0.9167], ["Hf", 0.6721, 0.4632, 0.725], ["O", 0.5259, 0.446, 0.5611], ["O", 0.48, 0.7511, 0.9368], ["O", 0.321, 0.3447, 0.9686], ["O", 0.046, 0.6407, 0.87], ["Al", 0.3468, 0.5004, 0.7508], ["O", 0.8826, 0.8837, 0.4832], ["O", 0.778, 0.1165, 0.6346], ["O", 0.1039, 0.4632, 0.5742], ["Al", 0.2934, 0.0093, 0.7559], ["O", 0.8554, 0.4189, 0.7365], ["Al", 0.6822, 0.7275, 0.6575], ["O", 0.2967, 0.4919, 0.6949], ["O", 0.909, 0.471, 0.8999], ["O", 0.9543, 0.6484, 0.9459], ["O", 0.6056, 0.5862, 0.8722], ["O", 0.3887, 0.2248, 0.5664], ["Al", 0.5604, 0.9188, 0.709], ["Hf", 0.9399, 0.738, 0.6897], ["O", 0.9694, 0.9031, 0.7148], ["O", 0.2866, 0.1353, 0.717], ["O", 0.5008, 0.4845, 0.7484], ["O", 0.0949, 0.2148, 0.5854], ["O", 0.8602, 0.8659, 0.574], ["O", 0.4445, 0.9091, 0.5119], ["Hf", 0.5088, 0.9088, 0.8018], ["O", 0.0434, 0.0286, 0.4959], ["Al", 0.8886, 0.635, 0.8906], ["Al", 0.2049, 0.2338, 0.7483], ["O", 0.1616, 0.9434, 0.7369], ["O", 0.5172, 0.0819, 0.8081], ["Hf", 0.3046, 0.8624, 0.9139], ["O", 0.4694, 0.7232, 0.8219], ["Al", 0.9316, 0.9559, 0.5338], ["O", 0.2697, 0.7155, 0.8779], ["O", 0.8614, 0.3926, 0.4584], ["O", 0.7689, 0.4922, 0.5664], ["Hf", 0.6245, 0.6007, 0.5557], ["Hf", 0.2835, 0.7234, 0.8091], ["O", 0.8632, 0.0881, 0.547], ["Al", 0.3402, 0.3787, 0.6596], ["O", 0.2402, 0.4061, 0.8806], ["O", 0.6494, 0.5227, 0.4923], ["O", 0.1414, 0.7899, 0.9417], ["O", 0.6778, 0.5888, 0.7807], ["O", 0.2813, 0.3581, 0.7674], ["O", 0.4508, 0.926, 0.879], ["O", 0.5596, 0.14, 0.8861], ["O", 0.0044, 0.081, 0.6637], ["O", 0.1087, 0.6001, 0.4705], ["O", 0.0665, 0.8334, 0.6455], ["Hf", 0.0177, 0.4757, 0.7302], ["Hf", 0.9385, 0.5196, 0.5885], ["O", 0.4385, 0.3552, 0.4803], ["O", 0.4381, 0.265, 0.6701], ["Hf", 0.5915, 0.75, 0.8856], ["O", 0.1521, 0.5423, 0.9515], ["O", 0.4133, 0.857, 0.5914], ["O", 0.4354, 0.9568, 0.738], ["O", 0.2621, 0.7073, 0.5756], ["O", 0.0854, 0.6164, 0.6952], ["O", 0.331, 0.4445, 0.6103], ["O", 0.7079, 0.9913, 0.9493], ["O", 0.945, 0.2989, 0.8208], ["O", 0.5054, 0.3653, 0.8346], ["O", 0.6798, 0.727, 0.6008], ["O", 0.0708, 0.9187, 0.5692], ["O", 0.8774, 0.8845, 0.7899], ["O", 0.8972, 0.8815, 0.9704], ["O", 0.6986, 0.7473, 0.5189], ["O", 0.7883, 0.8361, 0.6741], ["Al", 0.8734, 0.0046, 0.8267], ["Al", 0.7419, 0.099, 0.5793], ["Hf", 0.5365, 0.2875, 0.5334], ["O", 0.7476, 0.2632, 0.8762], ["Hf", 0.9257, 0.2964, 0.8846], ["Hf", 0.4629, 0.0386, 0.5682], ["O", 0.0193, 0.6766, 0.5633], ["O", 0.5479, 0.8061, 0.6695], ["O", 0.0563, 0.3292, 0.9434], ["O", 0.6163, 0.1962, 0.5865], ["Al", 0.7867, 0.4387, 0.5086], ["O", 0.2284, 0.0044, 0.6512], ["Al", 0.1508, 0.0842, 0.8432], ["O", 0.66, 0.8412, 0.8345], ["O", 0.6804, 0.3205, 0.7792], ["O", 0.0638, 0.5242, 0.7859], ["Hf", 0.5371, 0.545, 0.8155]]}, "definitions": "The barrier for holes is the channel's valence edge less the insulator's, and that for electrons is the insulator's conduction edge less the channel's. By our own rule, the glass's valence edge passes over one filled level for every 20 anions, which in oxides usually puts it 0.2 to 0.7 eV under the highest, and with nitrogen can put it further. Its conduction edge passes over up to as many empty levels that are spread over fewer than ten atoms.", "run_times": ["r²SCAN and HSE06 on the channel's crystal in our DFT code (8 atoms): 41 s on 16 vCPUs (AMD EPYC).", "melt, quench and vibrations of the glass with PET-MAD, 6 runs (110 atoms): 1,183 to 3,055 s each on 4 vCPUs (AMD EPYC, Intel Xeon).", "r²SCAN relaxation of the glass in our DFT code, 6 runs (110 atoms): 103 to 421 s each on 16 vCPUs (AMD EPYC, Intel Xeon).", "levels of the glass in our DFT code, once with HSE06 and twice with dielectric-dependent PBE0, 6 runs (110 atoms): 289 to 497 s each on 16 vCPUs (AMD EPYC).", "melt and quench of the insulator on the channel with PET-MAD, 10 runs (243 atoms): 685 to 2,517 s each on 16 vCPUs (AMD EPYC, Intel Xeon).", "r²SCAN relaxation of the stack in our DFT code, 10 runs (243 atoms): 217 to 329 s each on 16 vCPUs (AMD EPYC)."]}